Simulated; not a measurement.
{"material": "amorphous SiO₂/largely crystalline HfO₂ with an oxide layer of 50% Ge and 50% La, at 3.6×10¹⁴ cations/cm²", "family": "thinner and thicker dipole layers between amorphous silica and largely crystalline hafnia", "design": {"dopant": "La", "codopant": "Ge", "share": 50, "cations": 4}, "added_cations_1e14_per_cm2": {"Ge": 1.81, "La": 1.81}, "method": "Learned potentials made this structure. NEP89 quenched the two films, and PET-MAD relaxed them, and then, with every mass set to 25 u, melted the middle of the stack at 5000 K, held it at 3200 K for 4.5 ps, cooled it to 1400 K in 9 ps and then to 100 K, and relaxed it. r²SCAN at 500 eV (PAW, Γ point, dipole correction) then relaxed it for up to 12 steps, towards 0.12 eV/Å. Atoms tagged 0 stayed where the potentials put them, and those tagged 2 moved as one body. The undoped stacks' and crystalline oxides' values were calculated beforehand in the DFT code, with the same PAW files. A threshold shift is the vacuum step of a blank, which is the same stack with a layer of HfO₂, less this stack's. The blank's layer has as many cations as this one. What HSE06 adds to the blank is taken from a blank with eight. No cell was tested for whether bonds still join the silica to the hafnia.", "check_against_measurements": "At this dose the method failed its check. With La, Al and Y, mean shifts from the blank were 0.165 V off, where predicting no shift gives 0.166, though the three came out in the measured order. From the stack with no layer, which wasn't the check's zero, they were 0.05 V off. The measured values were interpolated or scaled from other doses, and the other elements and quantities are unchecked at this one. No measured shift was compared for Ge. Measured with La alone, in other stacks: −55 mV for each 10¹⁴/cm² (Suarez-Segovia et al., IEEE Electron Device Letters), and −0.35 V from a cap of unknown dose (Sato et al., VLSI Symposium 2008).", "limits": "There is no silicon channel, gate metal or fixed charge, and the layer was put at the interface by hand. The potentials have no explicit long-range electrostatics. PET-MAD's energies favour large dipoles more than r²SCAN's do, so it probably exaggerates differences between layers. The slab's free faces can set its gap. The melt's height is fixed by an assumed volume for each oxide, which the added thickness mostly repeats.", "note": "This is one small glass. Its step scatters from glass to glass by 0.6 to 1.2 V, depending on the layer, so only the mean of many is a prediction. A state's shares are as the DFT code divides it among the atoms, and another division would give other shares.", "zero_of_the_shifts": "The blank only adds HfO₂ to HfO₂, which should shift nothing, yet its vacuum step lies 0.21 ± 0.05 V from that of the stack with no layer, for an unknown cause. So the zero of these shifts is unsure by about that much, and those from the blank were mostly more negative than the measured ones.", "threshold_shift_of_all_cells_V": {"mean": -0.225, "standard_error": 0.069, "cells": 127, "mean_from_the_stack_with_no_layer": -0.007}, "r2SCAN": {"vacuum_step_hafnia_less_silica_eV": -1.052, "slab_gap_eV": 4.124, "highest_filled_state_shares": {"O": 0.95, "Si": 0.0, "Hf": 0.05, "Ge": 0.0, "La": 0.0}, "lowest_empty_state_shares": {"O": 0.25, "Si": 0.0, "Hf": 0.32, "Ge": 0.0, "La": 0.42}, "threshold_shift_V": 0.135, "largest_force_left_eV_per_angstrom": 0.063, "dopants": {"Ge": {"effective_coordination_number": 3.98, "oxygen_bond_angstrom": 1.744, "share_of_its_oxygens_on_Si": 0.25, "share_of_its_oxygens_on_Hf": 0.75}, "La": {"effective_coordination_number": 5.01, "oxygen_bond_angstrom": 2.45, "share_of_its_oxygens_on_Si": 0.31, "share_of_its_oxygens_on_Hf": 0.92}}, "Si_O_Si_bridges": 43, "oxygens_on_one_Si": 10, "O_O_bonds": 0}, "structure_from_the_learned_potentials": {"cell_angstrom": [10.5, 10.5, 28.0], "elements": "O Si O O O O O O Si Si O O O Si O O O Si O O Si O O O Si Si O Si Si Si Si O O O O O O Si Si O Si O Si O O O O O Si Si O O O Si O O O Si O O Si O Si O O Si Si O O O O O Hf O O O Hf O O O O O O O O O Hf O Hf O O O O O O O Hf O O O O O Hf O Hf O O O Hf O Hf Hf Hf O O O Hf O Hf Hf O O O Hf Hf O Hf O Hf O O Hf O O O Hf O Hf Hf Hf O Hf O O O Ge O O La O O O La Ge O", "tags": "11000011000111110101000110110001100010001001010111000100100101010110100021211122221122221212212211122111121222221212111121122122212211111212211111111111111", "positions_angstrom": [[1.062, 1.971, 12.825], [0.805, 1.126, 9.42], [7.84, 9.416, 5.762], [8.157, 5.403, 7.551], [1.144, 0.239, 6.009], [3.814, 4.537, 5.749], [7.096, 8.762, 10.249], [6.652, 0.874, 9.858], [5.002, 1.686, 6.284], [2.759, 5.348, 6.712], [5.724, 2.92, 5.538], [4.888, 2.058, 12.829], [4.646, 9.612, 10.206], [4.443, 9.05, 11.714], [8.272, 4.629, 12.243], [6.608, 6.834, 12.09], [7.448, 3.324, 9.06], [9.616, 5.11, 11.467], [1.737, 1.59, 8.131], [4.164, 7.435, 11.755], [8.158, 5.497, 5.924], [0.932, 2.723, 5.811], [3.029, 6.828, 6.13], [9.317, 5.003, 9.891], [9.912, 8.193, 11.826], [9.995, 9.21, 8.814], [9.872, 8.627, 10.291], [1.254, 3.005, 11.569], [6.322, 9.556, 6.328], [4.019, 7.942, 6.746], [8.679, 4.283, 8.602], [5.38, 5.77, 10.05], [0.447, 4.338, 11.984], [1.177, 5.092, 6.611], [6.14, 9.698, 7.946], [0.122, 8.522, 5.766], [1.21, 5.478, 15.628], [4.744, 5.787, 8.608], [5.435, 4.437, 5.993], [9.903, 0.354, 8.864], [5.202, 6.152, 11.604], [5.652, 0.36, 5.668], [0.051, 3.935, 6.388], [4.824, 4.747, 12.302], [9.838, 3.474, 7.783], [5.163, 2.965, 10.309], [8.956, 8.503, 7.802], [1.477, 0.257, 10.634], [10.145, 5.919, 15.838], [6.179, 2.312, 9.224], [4.578, 7.365, 8.182], [5.369, 8.294, 5.914], [9.338, 4.465, 5.435], [7.083, 8.362, 11.819], [8.583, 6.984, 5.524], [2.973, 9.179, 6.655], [0.509, 2.533, 10.21], [1.333, 9.26, 6.612], [5.412, 1.902, 7.829], [2.853, 3.245, 11.464], [9.041, 8.372, 6.18], [5.931, 9.361, 12.436], [1.845, 1.586, 6.511], [9.994, 6.618, 11.838], [5.596, 4.886, 7.555], [4.462, 3.2, 11.765], [6.128, 9.877, 9.525], [3.397, 1.702, 6.101], [8.48, 8.632, 12.565], [3.217, 5.222, 8.294], [0.969, 8.95, 8.169], [6.674, 5.241, 5.294], [6.413, 7.78, 22.279], [5.629, 9.254, 15.052], [10.369, 6.042, 22.653], [1.874, 1.513, 16.977], [6.951, 7.942, 18.95], [9.157, 2.652, 19.059], [2.311, 9.538, 22.7], [5.116, 9.53, 22.649], [2.629, 4.283, 20.876], [10.41, 4.294, 20.69], [7.433, 0.811, 14.48], [7.338, 0.572, 17.49], [2.312, 6.032, 22.694], [7.885, 0.784, 20.889], [6.411, 0.781, 22.276], [7.557, 9.534, 22.706], [10.08, 4.512, 18.623], [10.416, 0.785, 20.693], [9.526, 4.669, 16.698], [10.361, 2.545, 22.644], [2.635, 0.783, 20.885], [4.766, 6.365, 16.835], [5.166, 7.775, 20.691], [7.888, 7.788, 20.895], [5.544, 0.562, 14.12], [6.842, 4.147, 14.946], [3.466, 4.078, 16.88], [5.159, 4.28, 20.683], [2.305, 2.537, 22.695], [7.075, 8.02, 16.951], [5.358, 0.979, 17.879], [8.759, 9.258, 19.074], [1.622, 0.007, 12.718], [10.418, 7.799, 20.7], [9.954, 7.42, 16.463], [7.882, 4.289, 20.883], [3.75, 6.032, 21.166], [7.552, 2.534, 22.695], [9.0, 6.038, 21.179], [1.162, 4.286, 22.273], [7.421, 2.426, 15.915], [5.165, 0.776, 20.688], [3.631, 5.76, 19.004], [5.114, 6.026, 22.645], [10.472, 7.97, 18.475], [9.309, 1.839, 16.545], [2.66, 6.052, 17.112], [4.885, 8.428, 16.671], [5.11, 2.533, 22.642], [1.022, 6.233, 18.281], [1.272, 3.578, 18.424], [1.167, 7.788, 22.283], [1.162, 0.787, 22.278], [6.294, 3.035, 17.66], [3.751, 9.533, 21.172], [7.557, 6.031, 22.704], [8.995, 2.538, 21.17], [3.885, 10.332, 17.01], [10.367, 9.546, 22.664], [3.746, 2.534, 21.165], [3.956, 2.29, 18.886], [1.442, 0.13, 14.744], [9.051, 3.04, 14.376], [9.175, 0.782, 18.242], [3.532, 9.918, 12.701], [6.407, 4.282, 22.271], [1.899, 9.935, 16.703], [9.004, 9.538, 21.184], [2.636, 7.786, 20.888], [5.26, 4.8, 18.247], [10.192, 9.927, 17.036], [9.178, 5.971, 14.495], [5.495, 9.304, 18.509], [8.24, 4.537, 13.997], [2.829, 8.02, 16.357], [9.127, 6.282, 19.115], [8.364, 9.146, 15.539], [0.503, 8.901, 12.724], [6.537, 6.058, 18.916], [1.563, 9.104, 18.516], [0.571, 2.595, 15.198], [2.662, 2.82, 17.821], [5.407, 1.528, 15.85]]}, "structure_after_r2SCAN": {"cell_angstrom": [10.5, 10.5, 28.0], "elements": "O Si O O O O O O Si Si O O O Si O O O Si O O Si O O O Si Si O Si Si Si Si O O O O O O Si Si O Si O Si O O O O O Si Si O O O Si O O O Si O O Si O Si O O Si Si O O O O O Hf O O O Hf O O O O O O O O O Hf O Hf O O O O O O O Hf O O O O O Hf O Hf O O O Hf O Hf Hf Hf O O O Hf O Hf Hf O O O Hf Hf O Hf O Hf O O Hf O O O Hf O Hf Hf Hf O Hf O O O Ge O O La O O O La Ge O", "tags": "11000011000111110101000110110001100010001001010111000100100101010110100021211122221122221212212211122111121222221212111121122122212211111212211111111111111", "positions_angstrom": [[1.071, 2.004, 12.769], [0.789, 1.139, 9.406], [7.84, 9.416, 5.762], [8.157, 5.403, 7.551], [1.144, 0.239, 6.009], [3.814, 4.537, 5.749], [7.066, 8.761, 10.221], [6.626, 0.891, 9.869], [5.002, 1.686, 6.284], [2.759, 5.348, 6.712], [5.724, 2.92, 5.538], [4.733, 2.102, 12.747], [4.61, 9.645, 10.166], [4.406, 9.077, 11.671], [8.164, 4.632, 12.108], [6.563, 6.864, 12.105], [7.448, 3.324, 9.06], [9.553, 5.127, 11.434], [1.737, 1.59, 8.131], [4.125, 7.467, 11.706], [8.158, 5.497, 5.924], [0.932, 2.723, 5.811], [3.029, 6.828, 6.13], [9.342, 5.036, 9.848], [9.872, 8.199, 11.813], [9.995, 9.21, 8.814], [9.842, 8.625, 10.279], [1.205, 3.048, 11.521], [6.322, 9.556, 6.328], [4.019, 7.942, 6.746], [8.679, 4.283, 8.602], [5.392, 5.797, 10.042], [0.358, 4.34, 11.987], [1.177, 5.092, 6.611], [6.14, 9.698, 7.946], [0.122, 8.522, 5.766], [1.017, 5.509, 15.443], [4.744, 5.787, 8.608], [5.435, 4.437, 5.993], [9.903, 0.354, 8.864], [5.164, 6.184, 11.587], [5.652, 0.36, 5.668], [0.051, 3.935, 6.388], [4.754, 4.786, 12.266], [9.838, 3.474, 7.783], [5.126, 3.013, 10.261], [8.956, 8.503, 7.802], [1.475, 0.267, 10.599], [9.96, 5.974, 15.661], [6.166, 2.327, 9.224], [4.578, 7.365, 8.182], [5.369, 8.294, 5.914], [9.338, 4.465, 5.435], [7.044, 8.382, 11.793], [8.583, 6.984, 5.524], [2.973, 9.179, 6.655], [0.456, 2.54, 10.18], [1.333, 9.26, 6.612], [5.412, 1.902, 7.829], [2.781, 3.353, 11.349], [9.041, 8.372, 6.18], [5.896, 9.393, 12.377], [1.845, 1.586, 6.511], [9.926, 6.627, 11.83], [5.596, 4.886, 7.555], [4.377, 3.262, 11.691], [6.107, 9.895, 9.519], [3.397, 1.702, 6.101], [8.441, 8.672, 12.54], [3.217, 5.222, 8.294], [0.969, 8.95, 8.169], [6.674, 5.241, 5.294], [6.237, 7.842, 22.085], [5.488, 9.3, 14.927], [10.194, 6.104, 22.458], [1.741, 1.542, 16.834], [6.838, 7.942, 18.758], [9.002, 2.719, 18.87], [2.135, 9.6, 22.505], [4.94, 9.591, 22.454], [2.454, 4.344, 20.681], [10.234, 4.355, 20.495], [7.286, 0.859, 14.347], [7.226, 0.637, 17.318], [2.136, 6.094, 22.499], [7.71, 0.845, 20.694], [6.236, 0.843, 22.081], [7.382, 9.596, 22.511], [9.916, 4.585, 18.441], [10.241, 0.847, 20.498], [9.33, 4.726, 16.524], [10.186, 2.607, 22.449], [2.46, 0.845, 20.69], [4.62, 6.386, 16.644], [4.991, 7.837, 20.496], [7.712, 7.85, 20.7], [5.391, 0.612, 14.022], [6.676, 4.147, 14.794], [3.307, 4.113, 16.65], [4.983, 4.341, 20.489], [2.13, 2.599, 22.5], [6.925, 8.017, 16.766], [5.234, 1.015, 17.756], [8.607, 9.315, 18.883], [1.586, 0.027, 12.671], [10.242, 7.861, 20.505], [9.807, 7.475, 16.278], [7.706, 4.351, 20.688], [3.574, 6.094, 20.972], [7.377, 2.596, 22.5], [8.824, 6.1, 20.984], [0.986, 4.348, 22.078], [7.304, 2.454, 15.79], [4.989, 0.838, 20.494], [3.452, 5.792, 18.796], [4.939, 6.087, 22.45], [10.328, 8.034, 18.297], [9.21, 1.869, 16.386], [2.497, 6.086, 16.925], [4.752, 8.455, 16.523], [4.935, 2.595, 22.447], [0.852, 6.287, 18.096], [1.094, 3.645, 18.142], [0.992, 7.85, 22.088], [0.987, 0.848, 22.083], [6.164, 3.074, 17.522], [3.576, 9.595, 20.977], [7.382, 6.092, 22.509], [8.82, 2.6, 20.975], [3.764, 10.362, 16.887], [10.192, 9.608, 22.469], [3.57, 2.595, 20.97], [3.801, 2.361, 18.709], [1.352, 0.148, 14.649], [8.924, 3.081, 14.241], [9.067, 0.835, 18.09], [3.504, 9.952, 12.666], [6.232, 4.344, 22.077], [1.784, 9.974, 16.58], [8.828, 9.6, 20.989], [2.461, 7.847, 20.693], [5.102, 4.84, 18.051], [10.071, 9.952, 16.894], [8.976, 6.016, 14.338], [5.415, 9.35, 18.338], [8.076, 4.559, 13.861], [2.686, 8.057, 16.223], [8.939, 6.368, 18.908], [8.207, 9.225, 15.406], [0.492, 8.903, 12.671], [6.365, 6.073, 18.764], [1.429, 9.155, 18.398], [0.465, 2.733, 15.095], [2.524, 2.878, 17.63], [5.258, 1.573, 15.735]]}, "run_times": ["melt and quench of 2 cells with the learned potential PET-MAD, 64 runs (155 atoms): 2,180 to 5,433 s each on 4 vCPUs (AMD EPYC, Intel Xeon).", "r²SCAN relaxation, 128 runs (155 atoms): 104 to 811 s each on 16 vCPUs (AMD EPYC, Intel Xeon).", "HSE06 single point, 4 runs (155 atoms): 494 to 588 s each on 16 vCPUs (AMD EPYC)."]}